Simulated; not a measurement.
{"material": "amorphous Zr₀.₉Sr₀.₁O₁.₉ on 4H-SiC", "family": "amorphous insulators on GaN and silicon carbide", "design": {"channel": "4H-SiC", "host": "Zr", "guest": "Sr", "share": 0.1, "nitrogen": 0}, "what": "one periodic stack of amorphous Zr₀.₉Sr₀.₁O₁.₉ and 4H-SiC(0001), with two interfaces", "formula": "Sr3Zr29C120H24O73Si120", "method": "Quenched from the melt with the learned potential PET-MAD, and partly relaxed in r²SCAN with the channel's inner planes held. The barriers use this stack's line-up, HSE06 edges for the channel, and dielectric-dependent PBE0 edges for the vibrating glass. The channel is two mirrored halves, whose backs are capped with hydrogen and face each other across a gap.", "check_against_measurements": {"summary": "Barriers for holes were compared with 18 photoemission values from three groups, mostly of simple oxides on GaN. A change of insulator within one group's values was 0.63 eV off, against 1.03 eV for predicting no change, but among the metal oxides alone it was hardly better than predicting no change. Barriers for electrons failed the same check (1.6 eV off, no better than no change), and oxynitrides, the interface's own dipole and the other properties are unchecked.", "properties": {"barrier for holes": {"bar": "missed, with an error in a change of 0.63 eV, where 0.5 was allowed and predicting no change gives 1.03", "least_change_taken_as_resolved": "0.65 eV"}}, "failed": {"barrier for electrons": "an error in a change of 1.63 eV, against a bar of 0.50 and 1.60 for predicting no change"}}, "known_limit": "Against 12 measured cases on GaN and SiC, ten of this method's conduction edges were within about 0.8 eV, as often high as low. MgO's was about 3 eV too low, and that of an oxide of Al and Ti 1.5 eV too high. So a change in the barrier for electrons between insulators was no better than predicting none.", "caveats": ["By our own rule, a cell is partly crystallised if its cations' strongest Bragg peak is over half a perfect crystal's. Glassy ones have 0.15 to 0.4 of it, and some lie between.", "The hybrid's gaps of these glasses can miss those of real films by about 2 eV either way. Silica's is 9.9 eV against a measured 8.9 (Afanas'ev and Stesmans, 2000), and MgO's barriers on GaN are 2.3 eV for holes and 0.1 for electrons, against a measured 1.2 and 2.8 (Supardan and colleagues, 2019)."], "quench_ps": 13.8, "partly_crystallised": false, "strongest_bragg_peak_of_the_cations": 0.314, "barriers_ev": {"electrons": 0.3, "holes": 2.136}, "r2scan_gap_at_one_k_point_ev": 2.616, "largest_force_left_ev_angstrom": 0.072, "structure_from_learned_potential": {"lattice_angstrom": [[9.228, 5.328, 0.0], [-9.228, 5.328, 0.0], [0.0, 0.0, 44.064]], "sites_fractional": [["Si", 0.0034, 0.5039, 0.6198], ["Si", 0.1695, 0.8332, 0.6221], ["Si", 0.0109, 0.0016, 0.6249], ["Si", 0.1757, 0.3367, 0.6214], ["Si", 0.3363, 0.6666, 0.6223], ["Si", 0.3394, 0.1697, 0.6232], ["Si", 0.5047, 0.5003, 0.6228], ["Si", 0.6692, 0.8352, 0.6233], ["Si", 0.5018, 0.0025, 0.6207], ["Si", 0.6734, 0.3357, 0.6219], ["Si", 0.8381, 0.6694, 0.6219], ["Si", 0.8374, 0.1654, 0.6225], ["C", 0.1713, 0.6685, 0.6074], ["C", 0.3348, 0.0018, 0.6079], ["C", 0.1728, 0.1687, 0.6085], ["C", 0.3397, 0.5028, 0.6078], ["C", 0.5028, 0.8348, 0.6078], ["C", 0.5047, 0.334, 0.608], ["C", 0.6698, 0.6688, 0.6089], ["C", 0.8394, 0.9998, 0.6094], ["C", 0.6716, 0.1677, 0.6081], ["C", 0.8363, 0.5021, 0.607], ["C", 0.0044, 0.8348, 0.6079], ["C", 0.0041, 0.3344, 0.6082], ["Si", 0.1676, 0.6673, 0.5646], ["Si", 0.3331, 0.0004, 0.5649], ["Si", 0.1676, 0.1666, 0.5653], ["Si", 0.3346, 0.5005, 0.5649], ["Si", 0.5005, 0.8333, 0.5649], ["Si", 0.5004, 0.3332, 0.5651], ["Si", 0.667, 0.6672, 0.5654], ["Si", 0.8346, 0.9997, 0.5657], ["Si", 0.6676, 0.1668, 0.5649], ["Si", 0.8335, 0.5004, 0.5645], ["Si", 0.0007, 0.8339, 0.5651], ["Si", 0.0005, 0.3331, 0.5649], ["C", 0.1667, 0.5, 0.5506], ["C", 0.3333, 0.8333, 0.5506], ["C", 0.1667, 1.0, 0.5506], ["C", 0.3333, 0.3333, 0.5506], ["C", 0.5, 0.6667, 0.5506], ["C", 0.5, 0.1667, 0.5506], ["C", 0.6667, 0.5, 0.5506], ["C", 0.8333, 0.8333, 0.5506], ["C", 0.6667, 1.0, 0.5506], ["C", 0.8333, 0.3333, 0.5506], ["C", 0.0, 0.6667, 0.5506], ["C", 0.0, 0.1667, 0.5506], ["Si", 0.1667, 0.5, 0.5076], ["Si", 0.3333, 0.8333, 0.5076], ["Si", 0.1667, 1.0, 0.5076], ["Si", 0.3333, 0.3333, 0.5076], ["Si", 0.5, 0.6667, 0.5076], ["Si", 0.5, 0.1667, 0.5076], ["Si", 0.6667, 0.5, 0.5076], ["Si", 0.8333, 0.8333, 0.5076], ["Si", 0.6667, 1.0, 0.5076], ["Si", 0.8333, 0.3333, 0.5076], ["Si", 0.0, 0.6667, 0.5076], ["Si", 0.0, 0.1667, 0.5076], ["C", 0.1667, 0.6667, 0.4933], ["C", 0.3333, 0.0, 0.4933], ["C", 0.1667, 0.1667, 0.4933], ["C", 0.3333, 0.5, 0.4933], ["C", 0.5, 0.8333, 0.4933], ["C", 0.5, 0.3333, 0.4933], ["C", 0.6667, 0.6667, 0.4933], ["C", 0.8333, 0.0, 0.4933], ["C", 0.6667, 0.1667, 0.4933], ["C", 0.8333, 0.5, 0.4933], ["C", 0.0, 0.8333, 0.4933], ["C", 0.0, 0.3333, 0.4933], ["Si", 0.1667, 0.6667, 0.4505], ["Si", 0.3333, 0.0, 0.4505], ["Si", 0.1667, 0.1667, 0.4505], ["Si", 0.3333, 0.5, 0.4505], ["Si", 0.5, 0.8333, 0.4505], ["Si", 0.5, 0.3333, 0.4505], ["Si", 0.6667, 0.6667, 0.4505], ["Si", 0.8333, 0.0, 0.4505], ["Si", 0.6667, 0.1667, 0.4505], ["Si", 0.8333, 0.5, 0.4505], ["Si", 0.0, 0.8333, 0.4505], ["Si", 0.0, 0.3333, 0.4505], ["C", 1.0, 0.5, 0.4363], ["C", 0.1667, 0.8333, 0.4363], ["C", 0.0, 0.0, 0.4363], ["C", 0.1667, 0.3333, 0.4363], ["C", 0.3333, 0.6667, 0.4363], ["C", 0.3333, 0.1667, 0.4363], ["C", 0.5, 0.5, 0.4363], ["C", 0.6667, 0.8333, 0.4363], ["C", 0.5, 1.0, 0.4363], ["C", 0.6667, 0.3333, 0.4363], ["C", 0.8333, 0.6667, 0.4363], ["C", 0.8333, 0.1667, 0.4363], ["Si", 1.0, 0.5, 0.3934], ["Si", 0.1667, 0.8333, 0.3934], ["Si", 0.0, 0.0, 0.3934], ["Si", 0.1667, 0.3333, 0.3934], ["Si", 0.3333, 0.6667, 0.3934], ["Si", 0.3333, 0.1667, 0.3934], ["Si", 0.5, 0.5, 0.3934], ["Si", 0.6667, 0.8333, 0.3934], ["Si", 0.5, 1.0, 0.3934], ["Si", 0.6667, 0.3333, 0.3934], ["Si", 0.8333, 0.6667, 0.3934], ["Si", 0.8333, 0.1667, 0.3934], ["C", 0.1667, 0.6667, 0.379], ["C", 0.3333, 0.0, 0.379], ["C", 0.1667, 0.1667, 0.379], ["C", 0.3333, 0.5, 0.379], ["C", 0.5, 0.8333, 0.379], ["C", 0.5, 0.3333, 0.379], ["C", 0.6667, 0.6667, 0.379], ["C", 0.8333, 0.0, 0.379], ["C", 0.6667, 0.1667, 0.379], ["C", 0.8333, 0.5, 0.379], ["C", 0.0, 0.8333, 0.379], ["C", 0.0, 0.3333, 0.379], ["H", 0.1667, 0.6667, 0.3548], ["H", 0.3333, 0.0, 0.3548], ["H", 0.1667, 0.1667, 0.3548], ["H", 0.3333, 0.5, 0.3548], ["H", 0.5, 0.8333, 0.3548], ["H", 0.5, 0.3333, 0.3548], ["H", 0.6667, 0.6667, 0.3548], ["H", 0.8333, 0.0, 0.3548], ["H", 0.6667, 0.1667, 0.3548], ["H", 0.8333, 0.5, 0.3548], ["H", 0.0, 0.8333, 0.3548], ["H", 0.0, 0.3333, 0.3548], ["Si", 0.9971, 0.5047, 0.9987], ["Si", 0.1628, 0.8347, 0.0005], ["Si", 0.9964, 0.0021, 0.0002], ["Si", 0.1653, 0.3354, 1.0], ["Si", 0.3288, 0.6689, 0.0011], ["Si", 0.3308, 0.1682, 0.9997], ["Si", 0.4972, 0.5029, 0.0002], ["Si", 0.664, 0.8361, 0.0007], ["Si", 0.4966, 0.0021, 0.0005], ["Si", 0.6637, 0.3358, 1.0], ["Si", 0.8297, 0.6685, 0.9994], ["Si", 0.8289, 0.1677, 0.9994], ["C", 0.163, 0.6688, 0.0146], ["C", 0.3303, 0.0019, 0.014], ["C", 0.1651, 0.1684, 0.0141], ["C", 0.3311, 0.5019, 0.0145], ["C", 0.4974, 0.8357, 0.0145], ["C", 0.4965, 0.3352, 0.014], ["C", 0.6641, 0.6686, 0.0139], ["C", 0.8306, 0.0023, 0.0145], ["C", 0.6637, 0.1687, 0.0141], ["C", 0.8305, 0.5022, 0.0139], ["C", 0.9963, 0.8345, 0.014], ["C", 0.9974, 0.3357, 0.0127], ["Si", 0.1657, 0.6668, 0.0572], ["Si", 0.3329, 0.0004, 0.0571], ["Si", 0.1666, 0.1671, 0.057], ["Si", 0.333, 0.5, 0.0572], ["Si", 0.4997, 0.8339, 0.0573], ["Si", 0.4992, 0.3336, 0.057], ["Si", 0.6664, 0.6669, 0.0571], ["Si", 0.833, 0.0005, 0.0572], ["Si", 0.6663, 0.1671, 0.057], ["Si", 0.833, 0.5005, 0.0568], ["Si", 0.9992, 0.8333, 0.057], ["Si", 0.9995, 0.3338, 0.0565], ["C", 0.1667, 0.5, 0.0713], ["C", 0.3333, 0.8333, 0.0713], ["C", 0.1667, 1.0, 0.0713], ["C", 0.3333, 0.3333, 0.0713], ["C", 0.5, 0.6667, 0.0713], ["C", 0.5, 0.1667, 0.0713], ["C", 0.6667, 0.5, 0.0713], ["C", 0.8333, 0.8333, 0.0713], ["C", 0.6667, 1.0, 0.0713], ["C", 0.8333, 0.3333, 0.0713], ["C", 0.0, 0.6667, 0.0713], ["C", 0.0, 0.1667, 0.0713], ["Si", 0.1667, 0.5, 0.1143], ["Si", 0.3333, 0.8333, 0.1143], ["Si", 0.1667, 1.0, 0.1143], ["Si", 0.3333, 0.3333, 0.1143], ["Si", 0.5, 0.6667, 0.1143], ["Si", 0.5, 0.1667, 0.1143], ["Si", 0.6667, 0.5, 0.1143], ["Si", 0.8333, 0.8333, 0.1143], ["Si", 0.6667, 1.0, 0.1143], ["Si", 0.8333, 0.3333, 0.1143], ["Si", 0.0, 0.6667, 0.1143], ["Si", 0.0, 0.1667, 0.1143], ["C", 0.1667, 0.6667, 0.1286], ["C", 0.3333, 0.0, 0.1286], ["C", 0.1667, 0.1667, 0.1286], ["C", 0.3333, 0.5, 0.1286], ["C", 0.5, 0.8333, 0.1286], ["C", 0.5, 0.3333, 0.1286], ["C", 0.6667, 0.6667, 0.1286], ["C", 0.8333, 0.0, 0.1286], ["C", 0.6667, 0.1667, 0.1286], ["C", 0.8333, 0.5, 0.1286], ["C", 0.0, 0.8333, 0.1286], ["C", 0.0, 0.3333, 0.1286], ["Si", 0.1667, 0.6667, 0.1714], ["Si", 0.3333, 0.0, 0.1714], ["Si", 0.1667, 0.1667, 0.1714], ["Si", 0.3333, 0.5, 0.1714], ["Si", 0.5, 0.8333, 0.1714], ["Si", 0.5, 0.3333, 0.1714], ["Si", 0.6667, 0.6667, 0.1714], ["Si", 0.8333, 0.0, 0.1714], ["Si", 0.6667, 0.1667, 0.1714], ["Si", 0.8333, 0.5, 0.1714], ["Si", 0.0, 0.8333, 0.1714], ["Si", 0.0, 0.3333, 0.1714], ["C", 1.0, 0.5, 0.1856], ["C", 0.1667, 0.8333, 0.1856], ["C", 0.0, 0.0, 0.1856], ["C", 0.1667, 0.3333, 0.1856], ["C", 0.3333, 0.6667, 0.1856], ["C", 0.3333, 0.1667, 0.1856], ["C", 0.5, 0.5, 0.1856], ["C", 0.6667, 0.8333, 0.1856], ["C", 0.5, 1.0, 0.1856], ["C", 0.6667, 0.3333, 0.1856], ["C", 0.8333, 0.6667, 0.1856], ["C", 0.8333, 0.1667, 0.1856], ["Si", 1.0, 0.5, 0.2286], ["Si", 0.1667, 0.8333, 0.2286], ["Si", 0.0, 0.0, 0.2286], ["Si", 0.1667, 0.3333, 0.2286], ["Si", 0.3333, 0.6667, 0.2286], ["Si", 0.3333, 0.1667, 0.2286], ["Si", 0.5, 0.5, 0.2286], ["Si", 0.6667, 0.8333, 0.2286], ["Si", 0.5, 1.0, 0.2286], ["Si", 0.6667, 0.3333, 0.2286], ["Si", 0.8333, 0.6667, 0.2286], ["Si", 0.8333, 0.1667, 0.2286], ["C", 0.1667, 0.6667, 0.2429], ["C", 0.3333, 0.0, 0.2429], ["C", 0.1667, 0.1667, 0.2429], ["C", 0.3333, 0.5, 0.2429], ["C", 0.5, 0.8333, 0.2429], ["C", 0.5, 0.3333, 0.2429], ["C", 0.6667, 0.6667, 0.2429], ["C", 0.8333, 0.0, 0.2429], ["C", 0.6667, 0.1667, 0.2429], ["C", 0.8333, 0.5, 0.2429], ["C", 0.0, 0.8333, 0.2429], ["C", 0.0, 0.3333, 0.2429], ["H", 0.1667, 0.6667, 0.2672], ["H", 0.3333, 0.0, 0.2672], ["H", 0.1667, 0.1667, 0.2672], ["H", 0.3333, 0.5, 0.2672], ["H", 0.5, 0.8333, 0.2672], ["H", 0.5, 0.3333, 0.2672], ["H", 0.6667, 0.6667, 0.2672], ["H", 0.8333, 0.0, 0.2672], ["H", 0.6667, 0.1667, 0.2672], ["H", 0.8333, 0.5, 0.2672], ["H", 0.0, 0.8333, 0.2672], ["H", 0.0, 0.3333, 0.2672], ["O", 0.3477, 0.9309, 0.8506], ["Zr", 0.4861, 0.8459, 0.6828], ["O", 0.962, 0.7167, 0.8427], ["O", 0.6925, 0.0924, 0.8386], ["O", 0.1819, 0.3491, 0.6587], ["O", 0.1059, 0.3474, 0.838], ["O", 0.3797, 0.4831, 0.835], ["Zr", 0.2836, 0.2679, 0.745], ["O", 0.3406, 0.6713, 0.6596], ["O", 0.8942, 0.7598, 0.9063], ["O", 0.6809, 0.3412, 0.6591], ["O", 0.0669, 0.5089, 0.7798], ["O", 0.8472, 0.6672, 0.6589], ["O", 0.9395, 0.0391, 0.8455], ["Zr", 0.9102, 0.0205, 0.7977], ["O", 0.3494, 0.2298, 0.7815], ["O", 0.7169, 0.8725, 0.8115], ["Zr", 0.7044, 0.7265, 0.9274], ["Zr", 0.3223, 0.7317, 0.8775], ["O", 0.86, 0.4157, 0.825], ["O", 0.1763, 0.3372, 0.9625], ["O", 0.6418, 0.5184, 0.8374], ["Zr", 0.1327, 0.1546, 0.9326], ["O", 0.0323, 0.0031, 0.6612], ["O", 0.7428, 0.5092, 0.7126], ["Sr", 0.1233, 0.9656, 0.8552], ["O", 0.8096, 0.1545, 0.9623], ["O", 0.3619, 0.8967, 0.7133], ["O", 0.4988, 0.6839, 0.9133], ["O", 0.4967, 0.5065, 0.9622], ["O", 0.6579, 0.8411, 0.6608], ["O", 0.1616, 0.8371, 0.963], ["O", 0.8941, 0.5176, 0.897], ["O", 0.0817, 0.9924, 0.7979], ["Zr", 0.7938, 0.6054, 0.8705], ["Zr", 0.547, 0.3635, 0.6874], ["O", 0.6325, 0.9579, 0.7172], ["O", 0.7512, 0.2384, 0.7509], ["O", 0.1879, 0.0265, 0.9105], ["O", 0.3144, 0.2211, 0.8505], ["Sr", 0.9351, 0.3414, 0.8742], ["O", 0.474, 0.4218, 0.7282], ["O", 0.8905, 0.9191, 0.7555], ["O", 0.8865, 0.6568, 0.7731], ["Zr", 0.4706, 0.34, 0.8176], ["Zr", 0.9417, 0.6126, 0.691], ["O", 0.5147, 0.0248, 0.7828], ["Zr", 0.3163, 0.9649, 0.9303], ["Zr", 0.5369, 0.0937, 0.8693], ["O", 0.8955, 0.1987, 0.7899], ["Zr", 0.9888, 0.6596, 0.9306], ["O", 0.1847, 0.7668, 0.907], ["O", 0.0291, 0.2339, 0.7179], ["O", 0.8486, 0.1718, 0.6603], ["O", 0.506, 0.4864, 0.6598], ["Zr", 0.3656, 0.8479, 0.8082], ["O", 0.3215, 0.6619, 0.9643], ["O", 0.4667, 0.1732, 0.7139], ["Zr", 0.7173, 0.2289, 0.8027], ["O", 0.5633, 0.2312, 0.8358], ["O", 0.4836, 0.1719, 0.9072], ["O", 0.77, 0.9292, 0.9102], ["O", 0.6516, 0.3375, 0.9631], ["Zr", 0.7485, 0.9547, 0.8633], ["O", 0.554, 0.5545, 0.7855], ["O", 0.9908, 0.463, 0.7143], ["O", 0.2269, 0.5209, 0.8932], ["O", 0.3523, 0.1712, 0.6613], ["O", 0.6341, 0.3541, 0.7834], ["O", 0.6392, 0.5198, 0.9081], ["Zr", 0.6637, 0.0122, 0.9338], ["O", 0.5009, 0.8016, 0.851], ["O", 0.3313, 0.1659, 0.9615], ["O", 0.4911, 0.9987, 0.9628], ["O", 0.0607, 0.2113, 0.8969], ["O", 0.004, 0.5081, 0.6576], ["Zr", 0.2208, 0.4901, 0.8055], ["O", 0.1707, 0.8291, 0.6595], ["Zr", 0.5182, 0.3441, 0.9322], ["Zr", 0.673, 0.5154, 0.7574], ["O", 0.4939, 0.0013, 0.6582], ["O", 0.3323, 0.3444, 0.9143], ["O", 0.9957, 0.5234, 0.9621], ["O", 0.9981, 0.0122, 0.9634], ["O", 0.7201, 0.1259, 0.8941], ["Zr", 0.2541, 0.9874, 0.6921], ["O", 0.1952, 0.648, 0.835], ["O", 0.0514, 0.7943, 0.7147], ["O", 0.1836, 0.3567, 0.7682], ["O", 0.8282, 0.6746, 0.9618], ["Zr", 0.0522, 0.8769, 0.7593], ["O", 0.4023, 0.6899, 0.7958], ["O", 0.7065, 0.7452, 0.8651], ["O", 0.182, 0.8104, 0.7879], ["Sr", 0.8638, 0.9658, 0.7001], ["Zr", 0.331, 0.5288, 0.9341], ["Zr", 0.553, 0.0692, 0.7375], ["O", 0.4582, 0.9187, 0.905], ["Zr", 0.2372, 0.3363, 0.8691], ["O", 0.6633, 0.8403, 0.9633], ["Zr", 0.0168, 0.3382, 0.6801], ["Zr", 0.9776, 0.3353, 0.751], ["O", 0.1799, 0.0588, 0.729], ["Zr", 0.9968, 0.6173, 0.8082], ["Zr", 0.5747, 0.6727, 0.8248]]}, "structure_after_r2scan": {"lattice_angstrom": [[9.228, 5.328, 0.0], [-9.228, 5.328, 0.0], [0.0, 0.0, 44.064]], "sites_fractional": [["Si", 0.0018, 0.5022, 0.6199], ["Si", 0.1685, 0.8323, 0.6217], ["Si", 0.0085, 0.0, 0.6244], ["Si", 0.1736, 0.3349, 0.6212], ["Si", 0.3345, 0.6646, 0.6219], ["Si", 0.3372, 0.1675, 0.6228], ["Si", 0.5029, 0.4984, 0.6226], ["Si", 0.6677, 0.8336, 0.6229], ["Si", 0.5004, 0.0006, 0.6207], ["Si", 0.6716, 0.3344, 0.6217], ["Si", 0.8373, 0.668, 0.6219], ["Si", 0.8354, 0.1639, 0.622], ["C", 0.1696, 0.6668, 0.6074], ["C", 0.3341, 0.0006, 0.6077], ["C", 0.1712, 0.1675, 0.6083], ["C", 0.3381, 0.501, 0.6076], ["C", 0.5014, 0.8333, 0.6076], ["C", 0.5032, 0.3326, 0.6079], ["C", 0.6688, 0.6672, 0.6088], ["C", 0.8376, 0.9986, 0.6091], ["C", 0.6698, 0.1665, 0.6081], ["C", 0.8351, 0.5008, 0.607], ["C", 0.003, 0.8335, 0.6077], ["C", 0.0025, 0.3332, 0.6079], ["Si", 0.1672, 0.6669, 0.5646], ["Si", 0.333, 0.0002, 0.5648], ["Si", 0.1675, 0.1664, 0.5653], ["Si", 0.3344, 0.5002, 0.5648], ["Si", 0.5002, 0.833, 0.5649], ["Si", 0.5001, 0.3329, 0.565], ["Si", 0.6669, 0.6669, 0.5654], ["Si", 0.8342, 0.9994, 0.5656], ["Si", 0.6672, 0.1666, 0.5649], ["Si", 0.8333, 0.5002, 0.5645], ["Si", 0.0004, 0.8336, 0.5651], ["Si", 0.0002, 0.333, 0.5648], ["C", 0.1667, 0.5, 0.5506], ["C", 0.3333, 0.8333, 0.5506], ["C", 0.1667, 1.0, 0.5506], ["C", 0.3333, 0.3333, 0.5506], ["C", 0.5, 0.6667, 0.5506], ["C", 0.5, 0.1667, 0.5506], ["C", 0.6667, 0.5, 0.5506], ["C", 0.8333, 0.8333, 0.5506], ["C", 0.6667, 1.0, 0.5506], ["C", 0.8333, 0.3333, 0.5506], ["C", 0.0, 0.6667, 0.5506], ["C", 0.0, 0.1667, 0.5506], ["Si", 0.1667, 0.5, 0.5076], ["Si", 0.3333, 0.8333, 0.5076], ["Si", 0.1667, 1.0, 0.5076], ["Si", 0.3333, 0.3333, 0.5076], ["Si", 0.5, 0.6667, 0.5076], ["Si", 0.5, 0.1667, 0.5076], ["Si", 0.6667, 0.5, 0.5076], ["Si", 0.8333, 0.8333, 0.5076], ["Si", 0.6667, 1.0, 0.5076], ["Si", 0.8333, 0.3333, 0.5076], ["Si", 0.0, 0.6667, 0.5076], ["Si", 0.0, 0.1667, 0.5076], ["C", 0.1667, 0.6667, 0.4933], ["C", 0.3333, 0.0, 0.4933], ["C", 0.1667, 0.1667, 0.4933], ["C", 0.3333, 0.5, 0.4933], ["C", 0.5, 0.8333, 0.4933], ["C", 0.5, 0.3333, 0.4933], ["C", 0.6667, 0.6667, 0.4933], ["C", 0.8333, 0.0, 0.4933], ["C", 0.6667, 0.1667, 0.4933], ["C", 0.8333, 0.5, 0.4933], ["C", 0.0, 0.8333, 0.4933], ["C", 0.0, 0.3333, 0.4933], ["Si", 0.1667, 0.6667, 0.4505], ["Si", 0.3333, 0.0, 0.4505], ["Si", 0.1667, 0.1667, 0.4505], ["Si", 0.3333, 0.5, 0.4505], ["Si", 0.5, 0.8333, 0.4505], ["Si", 0.5, 0.3333, 0.4505], ["Si", 0.6667, 0.6667, 0.4505], ["Si", 0.8333, 0.0, 0.4505], ["Si", 0.6667, 0.1667, 0.4505], ["Si", 0.8333, 0.5, 0.4505], ["Si", 0.0, 0.8333, 0.4505], ["Si", 0.0, 0.3333, 0.4505], ["C", 1.0, 0.5, 0.4363], ["C", 0.1667, 0.8333, 0.4363], ["C", 0.0, 0.0, 0.4363], ["C", 0.1667, 0.3333, 0.4363], ["C", 0.3333, 0.6667, 0.4363], ["C", 0.3333, 0.1667, 0.4363], ["C", 0.5, 0.5, 0.4363], ["C", 0.6667, 0.8333, 0.4363], ["C", 0.5, 1.0, 0.4363], ["C", 0.6667, 0.3333, 0.4363], ["C", 0.8333, 0.6667, 0.4363], ["C", 0.8333, 0.1667, 0.4363], ["Si", 1.0, 0.5, 0.3934], ["Si", 0.1667, 0.8333, 0.3934], ["Si", 0.0, 0.0, 0.3934], ["Si", 0.1667, 0.3333, 0.3934], ["Si", 0.3333, 0.6667, 0.3934], ["Si", 0.3333, 0.1667, 0.3934], ["Si", 0.5, 0.5, 0.3934], ["Si", 0.6667, 0.8333, 0.3934], ["Si", 0.5, 1.0, 0.3934], ["Si", 0.6667, 0.3333, 0.3934], ["Si", 0.8333, 0.6667, 0.3934], ["Si", 0.8333, 0.1667, 0.3934], ["C", 0.1667, 0.6667, 0.379], ["C", 0.3333, 0.0, 0.379], ["C", 0.1667, 0.1667, 0.379], ["C", 0.3333, 0.5, 0.379], ["C", 0.5, 0.8333, 0.379], ["C", 0.5, 0.3333, 0.379], ["C", 0.6667, 0.6667, 0.379], ["C", 0.8333, 0.0, 0.379], ["C", 0.6667, 0.1667, 0.379], ["C", 0.8333, 0.5, 0.379], ["C", 0.0, 0.8333, 0.379], ["C", 0.0, 0.3333, 0.379], ["H", 0.1667, 0.6667, 0.3548], ["H", 0.3333, 0.0, 0.3548], ["H", 0.1667, 0.1667, 0.3548], ["H", 0.3333, 0.5, 0.3548], ["H", 0.5, 0.8333, 0.3548], ["H", 0.5, 0.3333, 0.3548], ["H", 0.6667, 0.6667, 0.3548], ["H", 0.8333, 0.0, 0.3548], ["H", 0.6667, 0.1667, 0.3548], ["H", 0.8333, 0.5, 0.3548], ["H", 0.0, 0.8333, 0.3548], ["H", 0.0, 0.3333, 0.3548], ["Si", 0.9967, 0.5016, 0.9988], ["Si", 0.1624, 0.8318, 0.0004], ["Si", 0.9959, 0.9994, 0.0002], ["Si", 0.1646, 0.3325, 0.9998], ["Si", 0.3285, 0.6662, 0.0008], ["Si", 0.3305, 0.1654, 0.9998], ["Si", 0.4975, 0.5005, 0.0002], ["Si", 0.6638, 0.8335, 0.0007], ["Si", 0.4964, 0.9993, 0.0005], ["Si", 0.6639, 0.3335, 0.0], ["Si", 0.83, 0.666, 0.9997], ["Si", 0.8281, 0.1646, 0.9992], ["C", 0.163, 0.6663, 0.0145], ["C", 0.3302, 0.9993, 0.0139], ["C", 0.1647, 0.1661, 0.014], ["C", 0.3309, 0.4995, 0.0143], ["C", 0.4971, 0.8332, 0.0143], ["C", 0.4965, 0.333, 0.0139], ["C", 0.6642, 0.6665, 0.0139], ["C", 0.8304, 0.0001, 0.0144], ["C", 0.6635, 0.1665, 0.014], ["C", 0.8305, 0.4999, 0.0139], ["C", 0.9965, 0.8326, 0.014], ["C", 0.9969, 0.333, 0.0125], ["Si", 0.1657, 0.6664, 0.0571], ["Si", 0.3328, 0.9999, 0.0571], ["Si", 0.1665, 0.1666, 0.057], ["Si", 0.3329, 0.4996, 0.0571], ["Si", 0.4995, 0.8334, 0.0572], ["Si", 0.4991, 0.3332, 0.057], ["Si", 0.6663, 0.6665, 0.0571], ["Si", 0.8329, 0.0001, 0.0571], ["Si", 0.6662, 0.1666, 0.0569], ["Si", 0.833, 0.5, 0.0568], ["Si", 0.9992, 0.8329, 0.057], ["Si", 0.9992, 0.3332, 0.0564], ["C", 0.1667, 0.5, 0.0713], ["C", 0.3333, 0.8333, 0.0713], ["C", 0.1667, 1.0, 0.0713], ["C", 0.3333, 0.3333, 0.0713], ["C", 0.5, 0.6667, 0.0713], ["C", 0.5, 0.1667, 0.0713], ["C", 0.6667, 0.5, 0.0713], ["C", 0.8333, 0.8333, 0.0713], ["C", 0.6667, 1.0, 0.0713], ["C", 0.8333, 0.3333, 0.0713], ["C", 0.0, 0.6667, 0.0713], ["C", 0.0, 0.1667, 0.0713], ["Si", 0.1667, 0.5, 0.1143], ["Si", 0.3333, 0.8333, 0.1143], ["Si", 0.1667, 1.0, 0.1143], ["Si", 0.3333, 0.3333, 0.1143], ["Si", 0.5, 0.6667, 0.1143], ["Si", 0.5, 0.1667, 0.1143], ["Si", 0.6667, 0.5, 0.1143], ["Si", 0.8333, 0.8333, 0.1143], ["Si", 0.6667, 1.0, 0.1143], ["Si", 0.8333, 0.3333, 0.1143], ["Si", 0.0, 0.6667, 0.1143], ["Si", 0.0, 0.1667, 0.1143], ["C", 0.1667, 0.6667, 0.1286], ["C", 0.3333, 0.0, 0.1286], ["C", 0.1667, 0.1667, 0.1286], ["C", 0.3333, 0.5, 0.1286], ["C", 0.5, 0.8333, 0.1286], ["C", 0.5, 0.3333, 0.1286], ["C", 0.6667, 0.6667, 0.1286], ["C", 0.8333, 0.0, 0.1286], ["C", 0.6667, 0.1667, 0.1286], ["C", 0.8333, 0.5, 0.1286], ["C", 0.0, 0.8333, 0.1286], ["C", 0.0, 0.3333, 0.1286], ["Si", 0.1667, 0.6667, 0.1714], ["Si", 0.3333, 0.0, 0.1714], ["Si", 0.1667, 0.1667, 0.1714], ["Si", 0.3333, 0.5, 0.1714], ["Si", 0.5, 0.8333, 0.1714], ["Si", 0.5, 0.3333, 0.1714], ["Si", 0.6667, 0.6667, 0.1714], ["Si", 0.8333, 0.0, 0.1714], ["Si", 0.6667, 0.1667, 0.1714], ["Si", 0.8333, 0.5, 0.1714], ["Si", 0.0, 0.8333, 0.1714], ["Si", 0.0, 0.3333, 0.1714], ["C", 1.0, 0.5, 0.1856], ["C", 0.1667, 0.8333, 0.1856], ["C", 0.0, 0.0, 0.1856], ["C", 0.1667, 0.3333, 0.1856], ["C", 0.3333, 0.6667, 0.1856], ["C", 0.3333, 0.1667, 0.1856], ["C", 0.5, 0.5, 0.1856], ["C", 0.6667, 0.8333, 0.1856], ["C", 0.5, 1.0, 0.1856], ["C", 0.6667, 0.3333, 0.1856], ["C", 0.8333, 0.6667, 0.1856], ["C", 0.8333, 0.1667, 0.1856], ["Si", 1.0, 0.5, 0.2286], ["Si", 0.1667, 0.8333, 0.2286], ["Si", 0.0, 0.0, 0.2286], ["Si", 0.1667, 0.3333, 0.2286], ["Si", 0.3333, 0.6667, 0.2286], ["Si", 0.3333, 0.1667, 0.2286], ["Si", 0.5, 0.5, 0.2286], ["Si", 0.6667, 0.8333, 0.2286], ["Si", 0.5, 1.0, 0.2286], ["Si", 0.6667, 0.3333, 0.2286], ["Si", 0.8333, 0.6667, 0.2286], ["Si", 0.8333, 0.1667, 0.2286], ["C", 0.1667, 0.6667, 0.2429], ["C", 0.3333, 0.0, 0.2429], ["C", 0.1667, 0.1667, 0.2429], ["C", 0.3333, 0.5, 0.2429], ["C", 0.5, 0.8333, 0.2429], ["C", 0.5, 0.3333, 0.2429], ["C", 0.6667, 0.6667, 0.2429], ["C", 0.8333, 0.0, 0.2429], ["C", 0.6667, 0.1667, 0.2429], ["C", 0.8333, 0.5, 0.2429], ["C", 0.0, 0.8333, 0.2429], ["C", 0.0, 0.3333, 0.2429], ["H", 0.1667, 0.6667, 0.2672], ["H", 0.3333, 0.0, 0.2672], ["H", 0.1667, 0.1667, 0.2672], ["H", 0.3333, 0.5, 0.2672], ["H", 0.5, 0.8333, 0.2672], ["H", 0.5, 0.3333, 0.2672], ["H", 0.6667, 0.6667, 0.2672], ["H", 0.8333, 0.0, 0.2672], ["H", 0.6667, 0.1667, 0.2672], ["H", 0.8333, 0.5, 0.2672], ["H", 0.0, 0.8333, 0.2672], ["H", 0.0, 0.3333, 0.2672], ["O", 0.3438, 0.9204, 0.8501], ["Zr", 0.4829, 0.8395, 0.6825], ["O", 0.9604, 0.7053, 0.843], ["O", 0.6806, 0.0734, 0.8378], ["O", 0.1779, 0.3449, 0.6584], ["O", 0.1033, 0.3359, 0.8382], ["O", 0.376, 0.4692, 0.8346], ["Zr", 0.2793, 0.2571, 0.7456], ["O", 0.3376, 0.6671, 0.6592], ["O", 0.8919, 0.7518, 0.9062], ["O", 0.6783, 0.3403, 0.659], ["O", 0.0631, 0.4969, 0.78], ["O", 0.8467, 0.665, 0.6589], ["O", 0.9305, 0.0277, 0.845], ["Zr", 0.9038, 0.0068, 0.7972], ["O", 0.3432, 0.2184, 0.7824], ["O", 0.7101, 0.8568, 0.8097], ["Zr", 0.703, 0.7176, 0.9282], ["Zr", 0.3152, 0.7225, 0.8771], ["O", 0.8575, 0.4036, 0.8248], ["O", 0.1756, 0.3322, 0.9623], ["O", 0.6395, 0.507, 0.8377], ["Zr", 0.1334, 0.1479, 0.933], ["O", 0.0278, 0.0017, 0.6607], ["O", 0.7364, 0.5042, 0.7125], ["Sr", 0.1152, 0.9549, 0.8562], ["O", 0.8087, 0.1485, 0.9621], ["O", 0.3589, 0.8897, 0.713], ["O", 0.4995, 0.6738, 0.9137], ["O", 0.4979, 0.5028, 0.962], ["O", 0.6555, 0.8381, 0.6603], ["O", 0.1606, 0.8317, 0.9629], ["O", 0.8931, 0.51, 0.8974], ["O", 0.0739, 0.9765, 0.7981], ["Zr", 0.7911, 0.5958, 0.8707], ["Zr", 0.5405, 0.3579, 0.6869], ["O", 0.6298, 0.9506, 0.7171], ["O", 0.747, 0.2313, 0.7504], ["O", 0.1889, 0.0198, 0.9108], ["O", 0.3099, 0.2087, 0.8507], ["Sr", 0.9355, 0.3329, 0.875], ["O", 0.4679, 0.4112, 0.7283], ["O", 0.8868, 0.9061, 0.7549], ["O", 0.8828, 0.6434, 0.7733], ["Zr", 0.4674, 0.3289, 0.8179], ["Zr", 0.9343, 0.6033, 0.6912], ["O", 0.5098, 0.0145, 0.7823], ["Zr", 0.3163, 0.9571, 0.9305], ["Zr", 0.5335, 0.0839, 0.8693], ["O", 0.8874, 0.1844, 0.7892], ["Zr", 0.9867, 0.6532, 0.9311], ["O", 0.1816, 0.7597, 0.9069], ["O", 0.0216, 0.2237, 0.7174], ["O", 0.8449, 0.1694, 0.6598], ["O", 0.5029, 0.4836, 0.6596], ["Zr", 0.3636, 0.8383, 0.8077], ["O", 0.3218, 0.6581, 0.9639], ["O", 0.4639, 0.1659, 0.7133], ["Zr", 0.7125, 0.2169, 0.8029], ["O", 0.5616, 0.2217, 0.8362], ["O", 0.4851, 0.1649, 0.9076], ["O", 0.7653, 0.9179, 0.9101], ["O", 0.6531, 0.3339, 0.9632], ["Zr", 0.7415, 0.9424, 0.8634], ["O", 0.5489, 0.5406, 0.7858], ["O", 0.9849, 0.4544, 0.7144], ["O", 0.2252, 0.5132, 0.8932], ["O", 0.3496, 0.1677, 0.661], ["O", 0.6275, 0.34, 0.7833], ["O", 0.6386, 0.5114, 0.9083], ["Zr", 0.6624, 0.0042, 0.934], ["O", 0.495, 0.7864, 0.8511], ["O", 0.3308, 0.1616, 0.9615], ["O", 0.4908, 0.994, 0.9626], ["O", 0.0602, 0.1992, 0.8967], ["O", 0.9999, 0.5025, 0.6576], ["Zr", 0.2165, 0.4776, 0.8055], ["O", 0.1722, 0.8301, 0.659], ["Zr", 0.5176, 0.3364, 0.9327], ["Zr", 0.6692, 0.504, 0.7577], ["O", 0.4918, 0.9965, 0.6582], ["O", 0.3323, 0.3383, 0.9142], ["O", 0.9955, 0.5172, 0.9621], ["O", 0.9972, 0.0068, 0.9633], ["O", 0.7179, 0.1146, 0.8935], ["Zr", 0.2541, 0.9831, 0.6919], ["O", 0.1913, 0.6366, 0.8348], ["O", 0.0482, 0.7858, 0.7143], ["O", 0.1772, 0.3454, 0.7679], ["O", 0.8283, 0.6695, 0.9621], ["Zr", 0.0483, 0.864, 0.7592], ["O", 0.3966, 0.6774, 0.7956], ["O", 0.7068, 0.7362, 0.8642], ["O", 0.1798, 0.7978, 0.7871], ["Sr", 0.8599, 0.9564, 0.6996], ["Zr", 0.3299, 0.5224, 0.9343], ["Zr", 0.5503, 0.0619, 0.7371], ["O", 0.4554, 0.9092, 0.9047], ["Zr", 0.2373, 0.3275, 0.8693], ["O", 0.6624, 0.8356, 0.9633], ["Zr", 0.0131, 0.3323, 0.6799], ["Zr", 0.9723, 0.3251, 0.7508], ["O", 0.1777, 0.0496, 0.7294], ["Zr", 0.9945, 0.6066, 0.8084], ["Zr", 0.5709, 0.6608, 0.8248]]}, "definitions": "The barrier for holes is the channel's valence edge less the insulator's, and that for electrons is the insulator's conduction edge less the channel's. By our own rule, the glass's valence edge passes over one filled level for every 20 anions, which in oxides usually puts it 0.2 to 0.7 eV under the highest, and with nitrogen can put it further. Its conduction edge passes over up to as many empty levels that are spread over fewer than ten atoms.", "run_times": ["r²SCAN and HSE06 on the channel's crystal (8 atoms): 8 s on 16 vCPUs (Intel Xeon).", "melt, quench and vibrations of the glass with PET-MAD, 6 runs (99 atoms): 1,407 to 3,397 s each on 4 vCPUs (AMD EPYC).", "r²SCAN relaxation of the glass in the DFT code, 6 runs (99 atoms): 95 to 653 s each on 16 vCPUs (AMD EPYC, Intel Xeon).", "levels of the glass in the DFT code, once with HSE06 and twice with dielectric-dependent PBE0, 6 runs (99 atoms): 239 to 383 s each on 16 vCPUs (AMD EPYC, Intel Xeon).", "melt and quench of the insulator on the channel with PET-MAD, 10 runs (273 atoms): 1,132 to 1,866 s each on 16 vCPUs (AMD EPYC).", "r²SCAN relaxation of the stack in the DFT code, 10 runs (369 atoms): 222 to 398 s each on 16 vCPUs (AMD EPYC, Intel Xeon)."]}